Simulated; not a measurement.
{"formula": "SrMn2As2", "space_group": "P-3m1", "property": "relaxed structure and ground state", "method": {"name": "MS2", "program": "VASP 6.6.1", "in_general": "The crystal is relaxed with density functional theory in VASP, a plane-wave PAW code, using MS2, a meta-GGA functional, with spin. DFT starts from a learned potential's guess (PET-MAD or PET-OMat) where that lies near the starting structure, and from the starting structure too where the guess goes far. A few collinear magnetic orders are tried wherever a moment survives, and the relaxation keeps the starting symmetry unless such an order lowers it. All this is at 0 K, for perfectly ordered crystals, without zero-point energy, spin–orbit coupling, a Hubbard U or long-range dispersion forces. VASP gives the energies, forces and stresses, and our own optimiser moves the atoms and the cell, with the stress corrected for the finite cutoff. In our tests, runs on one structure settled in states up to 0.17 eV per atom apart, and volumes were up to 8% too small."}, "structure": {"cell": {"a": 4.242, "c": 7.241}, "sites": [["Sr", "1a", 0, 0, 0], ["Mn", "2d", "1/3", "2/3", 0.3856], ["As", "2d", "1/3", "2/3", 0.7274]], "relaxed_in": "MS2", "starting_structure": "a calculated one from the Materials Project", "before_relaxation": {"space_group": "P-3m1", "cell": {"a": 4.076, "c": 7.351}, "sites": [["Sr", "1a", 0, 0, 0], ["Mn", "2d", "1/3", "2/3", 0.3877], ["As", "2d", "1/3", "2/3", 0.718]]}}, "values": {"volume_Å3_per_atom": 22.57, "density_g_per_cm3": 5.11, "formation_energy_eV_per_atom": -0.697, "band_gap_eV": 0.11, "least_direct_gap_eV": 1.06, "magnetic_order": "antiferromagnetic", "net_spin_moment_μB_per_formula_unit": 0.0, "largest_atomic_spin_moment_μB": 3.9}, "notes_on_the_results": {"notes": ["Relaxed SrMn₂As₂: space group P-3m1, 5 atoms in the primitive cell, 22.57 Å³ per atom, 5.11 g/cm³", "Neighbours: Sr has 6 As at 3.15 Å [SrAs₆ octahedron, angles 85 to 95°]. Mn has 4 As (1 at 2.48 and 3 at 2.58 Å) and 3 Mn at 2.96 Å [MnAs₄ tetrahedron]. As has 4 Mn (1 at 2.48 and 3 at 2.58 Å) and 3 Sr at 3.15 Å. The shortest Sr–Mn distance is 3.71 Å.", "Formation energy: −0.697 eV per atom, from fcc Sr (space group Fm-3m), antiferromagnetic distorted δ-Mn (space group I4/mmm, not its usual form) and grey As (space group R-3m).", "Magnetism: antiferromagnetic, with no net moment. Spins are opposed in all of the Mn–Mn pairs at 2.96 Å and in none at 4.24 Å. The spins form alternating (001) layers, 1.7 to 5.6 Å apart. The moments within atomic spheres, whose radii are about 0.4 of each atom's shortest bond and so grow with it, are Mn ±3.90 μB.", "This is the lowest state found from ten collinear starts. On the structure relaxed from parallel spins, rougher runs with fewer k-points give the states these energies in meV per Mn, by the share of Mn–Mn pairs that are opposed: this order (all at 3.09 Å, all at 5.28 Å and all at 5.99 Å), −320; 2/3 at 3.09 Å, 1/3 at 5.28 Å and 1/3 at 5.99 Å, −312; 2/3 at 3.09 Å, 1/3 at 5.28 Å and 2/3 at 5.99 Å, −310; all at 3.09 Å, all at 5.28 Å and none at 5.99 Å, −309; parallel, 0. With each relaxed and with the full k-points, this state lies 363 meV per Mn below parallel spins. The list leaves out further states, from −305 up.", "Band gap (MS2): 0.11 eV, indirect, from Γ to M. The least direct gap is 1.06 eV, at a point near k = (0.1, 0, 0). Here k is in the reciprocal axes of the conventional cell."]}, "run_times": {"this_calculation": ["The learned potential PET-OMat, first guess at the structure, which DFT may not use (5 atoms): 8 s on 4 vCPUs (Intel Xeon).", "VASP, MS2 single point, 5 runs (5 atoms, spin-polarised): from 3.4 min (75 k-points, light settings) to 8.7 min (196 k-points) on 4 vCPUs (AMD EPYC), summing to 29 min.", "VASP, MS2 single point, 9 runs (spin-polarised): from 4.8 min (10 atoms, 144 k-points, light settings) to 30 min (20 atoms, 72 k-points, light settings) on 16 vCPUs, summing to 1.8 h.", "The learned potential PET-OMat, finite-difference Hessian to precondition DFT's relaxation, 4 runs: from 8 s (5 atoms) to 12 s (10 atoms) on 4 vCPUs (AMD EPYC), summing to 41 s.", "VASP, MS2 relaxation, 4 runs (spin-polarised): from 13 min (5 atoms, 450 k-points, 4 steps) to 36 min (5 atoms, 243 k-points, 7 steps) on 16 vCPUs, summing to 87 min.", "VASP, MS2 single point with band energies (5 atoms, 196 k-points, bands at 215 k-points, spin-polarised): 14 min on 16 vCPUs (AMD EPYC).", "Together these used 58 vCPU-hours."]}}